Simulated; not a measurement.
{"step": "HfCp(NH)Cl2* → HfCpCl2* + NH*", "abbreviations": {"Cp": "cyclopentadienyl, C5H5"}, "face": "HfN(100)", "about": "Part of a network of reactions for the thermal atomic layer deposition of HfN on itself. The slab was cut from the crystal at rev-vdW-DF2's lattice (a = 4.529 Å), and is 6.9 Å thick, with its lowest 50% of atoms held and Hf and N outermost. In rev-vdW-DF2 it had the lowest surface energy of 6 endings with the film's own formula, of 6 low-index faces that aren't polar, each in its smallest cell. In rev-vdW-DF2's tests of this slab with Cl, CO and an adatom, a finer k-mesh than the energies' moved an energy of adsorption by up to 0.02 eV (1.1%), a wider cell (where the site was the same) by 0.01 eV (0.6%), and more held layers by 0.07 eV (3.0%), where the percentages are of those energies' mean size. Its low work function can bring the program's warning of density in the vacuum, but 7.5 Å more vacuum moved the energies of NH₃, NH₂ and Br by at most 0.001 eV (0.1% of their binding). Vibrations are taken on a rigid slab, so by the reduced mass the stretch of a bond to one of its N, other than H's, can be a quarter or more too low.", "method": "Plane-wave PAW DFT in our DFT code. rev-vdW-DF2 made the structures and vibrations, from starts that learned potentials proposed, and r²SCAN+rVV10, optB88-vdW and RPBE are single points on those structures. optB88-vdW is close kin to rev-vdW-DF2, so their agreement shows little, and RPBE has no dispersion, so it binds large fragments too weakly. A star marks what is adsorbed. Each fragment is alone in its cell on a clean face, where a film that grows is crowded and rough. Energies are electronic, with no zero-point energy unless they say so. The slab is Hf40N40, with its lowest 40 atoms held, in a cell of 1.03 nm² by 25 Å, with a dipole correction. Its k-mesh is 2×2 shifted for structures and 3×3 for energies, which are extrapolated from a Gaussian smearing of 0.2 eV. Each energy had a search for lower electronic states. rev-vdW-DF2's also tested for a magnet, and the other methods have spin only where it found one. Wavenumbers are with the slab held still, so by the reduced mass the stretch of a bond to one of its atoms is too low, by up to about half where that atom is much the lighter. Reactants and products are each at their lowest found, and apart, from runs that aren't among those timed here. Atoms count as bonded within 1.22 times the sum of their covalent radii plus 0.1 Å, and hollows of different stacking aren't told apart.", "search": "The learned potential PET-MAD began 18 scans and 40 guesses with the bonds half made, and refined the lowest, which it also tried at 24 other places. Another learned potential climbed from 32 copies of the lowest tops. DFT tried 1 of the lowest paths, and a lower one may exist. Moves between sites and conformers are taken to be faster than the step. One calculator jumped between all these structures, which is the likely cause of any warning on its trajectory's energy.", "known_errors": ["Against 15 barriers of small molecules on Ru, Rh, Ir and NiAl, derived from measurements (three are those of functionals that match molecular beams, one of them RPBE), the mean absolute error was 0.41 eV (46% of the mean size) in rev-vdW-DF2, 0.50 (55%) in r²SCAN+rVV10, 0.35 (39%) in optB88-vdW and 0.16 (18%) in RPBE. On average rev-vdW-DF2 put the 7 from the gas 0.56 eV (77%) too low, the 5 splittings on the surface 0.29 eV (31%) too low and the 3 recombinations 0.28 eV (22%) too high. In rev-vdW-DF2, 29 differences between them of over 0.2 eV (0.87 on average) were 58% off, and 86% had the right sign. So rev-vdW-DF2 missed our pass mark (0.2 eV and 25%, with differences under 50% off and 85% right in sign). RPBE met it. Trends between faces are barely tested. No measured case had a halogen, a precursor or a large ligand, or was on Mo or a silicide.", "In all 26 whole reactions that were checked against tabulated enthalpies (of metal halides, carbonyls and RuO₄), all four methods put the way from the gaseous precursor to the film too far uphill, by a mean 1.6 to 1.9 eV a molecule (47% to 57% of the mean size). Their spread doesn't show this error, and how it's shared among the steps is unknown.", "A random 162 steps were searched again on PET-MAD alone, about three times as hard and from another seed. In rev-vdW-DF2 its top was over 0.1 eV lower (about 14% of a typical barrier) in 24, and that much higher in 11. Only 10 of the lower ones were converged saddles that lead to the products, and those were at most 0.5 eV lower.", "As a test of the program alone, VASP made r²SCAN+rVV10 single points on the same structures for 1099 steps of smaller fragments without spin. Its barriers differed from our DFT code's by a mean 0.004 eV (0.6% of their mean size), and by at most 0.03."], "outcome": "The top is a saddle that was converged on DFT's forces, with a negative curvature along its mode. DFT relaxations from its two sides gave the structures before and after it. Those could stop at 0.05 eV/Å, so either may be a shelf and no true minimum.", "top_above_the_reactants_eV": {"r²SCAN+rVV10": 1.62, "optB88-vdW": 1.55, "RPBE": 1.62}, "reaction_energy_eV": {"r²SCAN+rVV10": 1.37, "optB88-vdW": 1.33, "RPBE": 1.07, "signs": "agree"}, "rates": {"about": "By transition-state theory, at kT/h over the highest in free energy of the top and the two sides, with no tunnelling, diffusion or count of equivalent paths. Where two fragments meet, a constant is per site, and is to be multiplied by both coverages. The adsorbate's atoms vibrate harmonically on a rigid slab, with imaginary modes and those under 50 cm⁻¹ raised to that, which understates the entropy of what is loosely bound.", "°C": [200, 300, 400], "forward": {"rev-vdW-DF2_zero_point_change_to_the_top_eV": -0.03, "rev-vdW-DF2_prefactor_over_the_top_at_300_°C_per_s": "3.7e+12", "log10_rate_constant_per_s": {"rev-vdW-DF2": [-3.8, -0.9, 1.1], "r²SCAN+rVV10": [-4.4, -1.4, 0.7], "optB88-vdW": [-3.7, -0.8, 1.2], "RPBE": [-4.4, -1.4, 0.7], "range": [0.7, 0.6, 0.5], "range_without_RPBE": [0.7, 0.6, 0.5]}}, "backward": {"rev-vdW-DF2_zero_point_change_to_the_top_eV": 0.01, "rev-vdW-DF2_prefactor_over_the_top_at_300_°C_per_s": "4.1e+11", "log10_rate_constant_per_s": {"rev-vdW-DF2": [9.6, 9.9, 10.2], "r²SCAN+rVV10": [8.8, 9.3, 9.6], "optB88-vdW": [9.1, 9.6, 9.8], "RPBE": [5.7, 6.7, 7.4], "range": [3.9, 3.2, 2.8], "range_without_RPBE": [0.8, 0.6, 0.6]}}}, "in_rev-vdW-DF2": {"apart": {"HfCp(NH)Cl2*": "Hf to 4 Hf and 1 N; C to 1 Hf; Cl to 1 Hf (×2); N to 1 Hf", "HfCpCl2*": "Hf to 4 Hf and 1 N; Cl to 1 Hf (×2)", "NH*": "N to 1 Hf"}, "along_the_path": {"before": {"eV_against_the_top_on_the_structures_mesh": -1.57, "parting_Hf1–N14_Å": 2.03, "bonded": "Hf to 4 Hf and 1 N; C to 1 Hf; Cl to 1 Hf (×2); N to 1 Hf"}, "top": {"eV_against_the_top_on_the_structures_mesh": 0.0, "parting_Hf1–N14_Å": 2.94, "bonded": "Hf to 4 Hf and 1 N; Cl to 1 Hf (×2); N to 2 Hf"}, "after": {"eV_against_the_top_on_the_structures_mesh": -0.12, "parting_Hf1–N14_Å": 3.73, "bonded": "Hf to 4 Hf and 1 N; Cl to 1 Hf (×2); N to 2 Hf"}}, "at_the_top": {"bonds_to_the_slab_Å": {"Hf1–N(s)": [2.26], "Hf1–Hf(s)": [3.0, 3.25, 3.29, 3.47], "Cl12–Hf(s)": [2.54], "Cl13–Hf(s)": [2.59], "N14–Hf(s)": [2.13, 2.35]}, "own_bonds_Å": {"Hf1–C2": 2.52, "Hf1–C4": 2.47, "C2–C4": 1.42, "Hf1–C6": 2.44, "C4–C6": 1.44, "Hf1–C8": 2.46, "C6–C8": 1.42, "Hf1–C10": 2.51, "C2–C10": 1.42, "C8–C10": 1.43, "Hf1–Cl12": 2.62, "Hf1–Cl13": 2.52}, "bader_charge_e": -1.41, "bader_charges_e": {"Hf1": 1.73, "C2": -0.12, "C4": -0.26, "C6": -0.18, "C8": -0.16, "C10": -0.15, "Cl12": -0.71, "Cl13": -0.71, "N14": -1.36}, "work_function_eV": {"clean": 2.87, "with_it": 3.3}, "d_band_centre_of_the_bonded_atoms_when_clean_eV": 1.44, "largest_move_of_a_slab_atom_Å": 0.34, "wavenumbers_cm-1": "75i 52 60 76 86 93 131 146 153 191 205 246 265 269 284 294 305 487 583 590 593 734 760 780 811 816 828 847 883 972 992 1041 1051 1100 1233 1335 1348 1403 1411 3008 3127 3135 3148 3157 3278", "structure_Å": "Hf1 0.00 0.00 2.27; C2 -0.22 -1.90 3.92; H3 0.60 -2.59 4.06; C4 -1.25 -2.02 2.94; H5 -1.47 -2.94 2.38; C6 -2.12 -0.89 3.09; H7 -3.04 -0.72 2.54; C8 -1.59 -0.07 4.13; H9 -2.01 0.87 4.47; C10 -0.42 -0.70 4.64; H11 0.22 -0.32 5.43; Cl12 2.38 -1.06 2.53; Cl13 1.31 2.14 2.53; N14 -2.00 2.08 1.73; H15 -2.78 1.81 2.36; Hf(s) 1.32 1.86 -0.04; Hf(s) 2.31 -1.24 -0.01; Hf(s) -1.81 0.82 0.02; Hf(s) -0.74 -2.24 -0.03; N(s) 0.27 -0.15 0.03; Hf(s) -2.65 3.68 0.15"}}, "run_times": ["a search for a fragment's poses with the learned potential PET-MAD (95 atoms): 781 s on 16 vCPUs (Intel Xeon).", "a search for a step's saddles with the learned potential PET-MAD (95 atoms): 1,744 s on 16 vCPUs (Intel Xeon).", "rev-vdW-DF2 search for a saddle and its ends in our DFT code, with the learned potential PET-MAD choosing the steps (95 atoms): 527 s on 16 vCPUs (AMD EPYC).", "rev-vdW-DF2 relaxation of a slab in our DFT code (80 atoms): 41 s on 16 vCPUs (AMD EPYC).", "rev-vdW-DF2 single point on a slab in our DFT code, with a search for lower electronic states, 3 runs (80 to 95 atoms): 50 to 641 s each on 16 vCPUs (AMD EPYC, Intel Xeon).", "r²SCAN+rVV10 single point on a slab in our DFT code, with a search for lower electronic states, 2 runs (80 to 95 atoms): 185 to 188 s each on 16 vCPUs (AMD EPYC).", "optB88-vdW single point on a slab in our DFT code, with a search for lower electronic states, 2 runs (80 to 95 atoms): 68 to 88 s each on 16 vCPUs (AMD EPYC).", "RPBE single point on a slab in our DFT code, with a search for lower electronic states, 2 runs (80 to 95 atoms): 60 to 86 s each on 16 vCPUs (AMD EPYC).", "searches for saddles and their ends with a learned potential, and not DFT (95 atoms): 20 s on one shared H100.", "rev-vdW-DF2 force constants of an adsorbate by finite differences in our DFT code, 3 runs (95 atoms): 701 to 1,486 s each on 16 vCPUs (AMD EPYC, Intel Xeon)."]}